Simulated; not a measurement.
{"material": "amorphous GeO₂", "defect": "Mo in place of Ge", "method": "These results are calculated by density functional theory, in the hybrid HSE06 unless a key names another functional. The film is modelled by 6 periodic cells, with no surface, which were chosen from 11 for a low energy and a wide gap. First the learned potential PET-MAD-S 1.6 quenched them from the melt at about 60 K/ps, with springs to keep hot anions from pairing. r²SCAN then aged each by keeping whichever of over 100 local disturbances lowered it, and r²SCAN+rVV10 relaxed it to zero stress. Plain r²SCAN then relaxed its atoms once more. Each site is a random Ge atom of a cell. The film only relaxes about the defect, and isn't melted or annealed with it, so an impurity that was there during growth may be bonded otherwise. Our plane-wave PAW DFT code relaxed each charge at fixed volume and spin, first in r²SCAN (500 eV) from distorted starts and from the neighbouring charges' structures, and then in HSE06 (450 eV) from the best of those, at the k-point (¼, ¼, ¼), with Γ too for the band edges. Spin–orbit coupling and zero-point motion are left out. Charged cells have Kumagai and Oba's correction, and vertical levels that of Gake et al., both in our own code, with the film's dielectric constants from perturbation theory in r²SCAN, at Γ in one to three of its cells.", "known_error": "In our tests, mostly on vacancies, H and main-group guests in oxides and nitrides, a site's thermodynamic level in HSE06 moved by 0.05 eV in VASP at the same structures (root mean square), by 0.2 in a cell four times as large, and by 0.2 with 60% more starts, which moved a mean of six sites by 0.1. Most hardly moved, and a few by 1 eV or more. Those starts moved HSE06's vertical levels by 0.4 eV, and formation energies in both HSE06 and r²SCAN by 0.2, apart from two sites in Si₃N₄. Where we compared them, HSE06's gaps of such cells lay from about 1.5 eV under measured ones (SiO₂ and AlN) to about 1 over (Nb₂O₅), so whether a level near an edge is in a real film's gap isn't settled.", "check_against_measurements": "In HSE06, eleven vertical levels in amorphous oxides were 0.9 eV from measured absorption, photoemission and detrapping energies (root mean square), which misses our bar of 0.6, though an absorption also has the attraction that these leave out. The error in a change was 1.2 eV, against 2.1 for predicting none. HSE06's thermodynamic levels in two silicate glasses failed against redox potentials in melts: under 80% of pairs were in order, and changes were worse than predicting none. A melt compensates each charge and these cells don't, and the errors follow the defect's charge, by about 1 eV for each unit.", "definitions": "A level is the Fermi level at which two relaxed charges are equal in energy, whatever barrier lies between them. A vertical level keeps the atoms of its first charge, and has no attraction between electron and hole. Each method's edges are its own highest filled and lowest empty levels of the same cell with nothing added. They can be tail states, and they and the film's own traps can lie on the miscoordinated atoms that a fast quench leaves. U is the level at which a charge gains an electron less that at which it loses one. It is given only at sites where every carrier is on or beside the defect, and the spin on the Mo changes in both steps with no bond between anions made or broken, so its mean needn't be the difference of the mean levels. A carrier counts as spread if under about half of it lies in a sphere of 15 atoms' volume. So small a cell can't hold a shallow, hydrogen-like state. A state with no unpaired electron is spin-restricted. Each method has its own state of each charge, which is the lowest that it found, except that one with a spread carrier has to be 0.7 eV lower to count, and one with a carrier trapped elsewhere 0.5 eV. Charges that weren't tried can be lower, as the film itself can trap further carriers. A bond is any contact within 0.45 Å of the covalent radii's sum that no third atom bridges at over 80°. Formation energies have the Fermi level at the method's own valence edge, and exchange atoms with bcc Mo and Ge. They leave out what the glass itself gained, where undoing the defect shows a gain. If the Mo held all the change, its formal valence would be the charge plus 4.", "charges_tried": ["+2", "+1", "0", "−1"], "sites": 6, "levels": [{"charges": "+2/+1", "above_valence_edge_in_hse06_ev": {"mean": 2.0, "standard_deviation": 0.19, "sites": 6}, "below_conduction_edge_in_hse06_ev": {"mean": 3.22, "standard_deviation": 0.2, "sites": 6}, "above_valence_edge_by_site_in_hse06_ev": [2.08, 1.94, 2.14, 1.71, 2.24, 1.91], "above_valence_edge_in_r2scan_ev": {"mean": 1.35, "standard_deviation": 0.18, "sites": 6}}, {"charges": "+1/0", "above_valence_edge_in_hse06_ev": {"mean": 3.62, "standard_deviation": 0.21, "sites": 6}, "below_conduction_edge_in_hse06_ev": {"mean": 1.6, "standard_deviation": 0.24, "sites": 6}, "above_valence_edge_by_site_in_hse06_ev": [3.61, 3.6, 3.52, 3.94, 3.75, 3.31], "above_valence_edge_in_r2scan_ev": {"mean": 2.87, "standard_deviation": 0.19, "sites": 6}}, {"charges": "0/−1", "above_valence_edge_in_hse06_ev": {"mean": 4.91, "standard_deviation": 0.48, "sites": 6}, "below_conduction_edge_in_hse06_ev": {"mean": 0.31, "standard_deviation": 0.5, "sites": 6}, "above_valence_edge_by_site_in_hse06_ev": [5.23, 4.2, 5.1, 4.84, 4.57, 5.51], "above_valence_edge_where_all_carriers_are_on_or_beside_the_defect_in_hse06_ev": {"mean": 5.17, "standard_deviation": 0.28, "sites": 4}, "above_valence_edge_in_r2scan_ev": {"mean": 3.93, "standard_deviation": 0.6, "sites": 6}, "notes_on_hse06": ["At 2 of the 6 sites a carrier lies mainly on the film's atoms beyond the defect's first neighbours at charge −1, in a trap that the film has anyway or that the defect made.", "At 1 of the 6 sites it lies above the conduction edge, so charge −1 is at best metastable."]}], "vertical_levels": [{"from_charge": "+2", "to_charge": "+1", "above_valence_edge_in_hse06_ev": {"mean": 3.23, "standard_deviation": 0.2, "sites": 6}, "below_conduction_edge_in_hse06_ev": {"mean": 2.0, "standard_deviation": 0.18, "sites": 6}, "above_valence_edge_by_site_in_hse06_ev": [3.41, 3.21, 3.4, 2.95, 3.38, 3.04]}, {"from_charge": "+1", "to_charge": "+2", "above_valence_edge_in_hse06_ev": {"mean": 0.75, "standard_deviation": 0.17, "sites": 6}, "below_conduction_edge_in_hse06_ev": {"mean": 4.48, "standard_deviation": 0.22, "sites": 6}, "above_valence_edge_by_site_in_hse06_ev": [0.67, 0.66, 0.83, 0.52, 1.03, 0.77]}, {"from_charge": "+1", "to_charge": "0", "above_valence_edge_in_hse06_ev": {"mean": 4.82, "standard_deviation": 0.28, "sites": 6}, "below_conduction_edge_in_hse06_ev": {"mean": 0.4, "standard_deviation": 0.26, "sites": 6}, "above_valence_edge_by_site_in_hse06_ev": [5.12, 4.73, 4.69, 5.12, 4.89, 4.39]}, {"from_charge": "0", "to_charge": "+1", "above_valence_edge_in_hse06_ev": {"mean": 2.29, "standard_deviation": 0.25, "sites": 6}, "below_conduction_edge_in_hse06_ev": {"mean": 2.94, "standard_deviation": 0.25, "sites": 6}, "above_valence_edge_by_site_in_hse06_ev": [2.2, 2.45, 2.34, 1.9, 2.62, 2.23]}, {"from_charge": "−1", "to_charge": "0", "above_valence_edge_in_hse06_ev": {"mean": 3.75, "standard_deviation": 0.2, "sites": 4}, "below_conduction_edge_in_hse06_ev": {"mean": 1.47, "standard_deviation": 0.14, "sites": 4}, "above_valence_edge_by_site_in_hse06_ev": [3.96, null, 3.55, 3.6, null, 3.89], "notes_on_hse06": ["At 2 of the 6 sites there is no value, as a carrier lay away from the defect, the orbital nearest the gap wasn't the defect's, the changed state wasn't found on it, or a calculation failed. The mean leaves such sites out."]}], "u_by_charge_in_hse06_ev": {"+1": {"mean": 1.62, "standard_deviation": 0.31, "sites": 6}, "0": {"mean": 1.58, "standard_deviation": 0.53, "sites": 4}}, "states_in_hse06": [{"charge": "+2", "sites_where_it_is_the_lowest_of_the_charges_tried_somewhere_in_the_gap": 6, "sites_by_unpaired_electrons": {"0": 6}, "bonds_of_the_added_Mo": {"O": {"mean_number": 4.7, "mean_length_angstrom": 1.85}}, "formation_energy_in_r2scan_ev": {"mean": -3.74, "standard_deviation": 0.27, "sites": 6}}, {"charge": "+1", "sites_by_where_its_carriers_lie": {"on or beside the defect": 6}, "sites_where_it_is_the_lowest_of_the_charges_tried_somewhere_in_the_gap": 6, "sites_by_unpaired_electrons": {"1": 6}, "sites_by_element_with_most_spin": {"Mo": 6}, "spin_on_the_added_Mo_where_the_state_has_unpaired_electrons": {"mean": 0.76, "standard_deviation": 0.02, "sites": 6}, "bonds_of_the_added_Mo": {"O": {"mean_number": 4.7, "mean_length_angstrom": 1.9}}, "formation_energy_in_r2scan_ev": {"mean": -2.39, "standard_deviation": 0.33, "sites": 6}}, {"charge": "0", "sites_by_where_its_carriers_lie": {"on or beside the defect": 6}, "sites_where_it_is_the_lowest_of_the_charges_tried_somewhere_in_the_gap": 6, "sites_by_unpaired_electrons": {"2": 6}, "sites_by_element_with_most_spin": {"Mo": 6}, "spin_on_the_added_Mo_where_the_state_has_unpaired_electrons": {"mean": 1.55, "standard_deviation": 0.02, "sites": 6}, "bonds_of_the_added_Mo": {"O": {"mean_number": 5.0, "mean_length_angstrom": 2.0}}, "formation_energy_in_r2scan_ev": {"mean": 0.47, "standard_deviation": 0.26, "sites": 6}}, {"charge": "−1", "sites_by_where_its_carriers_lie": {"on or beside the defect": 4, "some trapped elsewhere in the film": 2}, "sites_where_it_is_the_lowest_of_the_charges_tried_somewhere_in_the_gap": 5, "sites_by_unpaired_electrons": {"3": 4, "1": 2}, "sites_by_element_with_most_spin": {"Mo": 6}, "the_guests_spin_and_bonds_are_of": "the 4 of these sites with no carrier elsewhere", "spin_on_the_added_Mo_where_the_state_has_unpaired_electrons": {"mean": 2.4, "standard_deviation": 0.02, "sites": 4}, "bonds_of_the_added_Mo": {"O": {"mean_number": 5.2, "mean_length_angstrom": 2.12}}, "formation_energy_in_r2scan_ev": {"mean": 4.41, "standard_deviation": 0.58, "sites": 6}}], "film": {"cells": 6, "atoms_in_a_cell": {"Ge": 36, "O": 72}, "atoms_of_all_its_cells_by_number_of_bonds_in_r2scan": {"Ge": {"4": 215, "5": 1}, "O": {"2": 431, "3": 1}}, "density_in_r2scan_rvv10_g_per_cm3": 3.62, "static_dielectric_constant_in_r2scan": 5.36, "electronic_dielectric_constant_in_r2scan": 2.6, "gap_in_hse06_ev": 5.22, "gap_in_r2scan_ev": 3.94, "cells_found_to_trap_one_hole_stably_with_nothing_added_in_hse06": "6 of 6", "level_of_that_hole_above_valence_edge_in_hse06_ev": {"mean": 0.5, "standard_deviation": 0.11, "sites": 6}, "cells_found_to_trap_one_electron_stably_with_nothing_added_in_hse06": "1 of 6"}, "run_times": ["a batch of r²SCAN relaxations in our DFT code, 96 runs (108 atoms): 17 to 1,411 s each on 16 vCPUs (AMD EPYC).", "a batch of r²SCAN single points in our DFT code, 6 runs (108 atoms): 11 to 20 s each on 16 vCPUs (AMD EPYC).", "a batch of HSE06 relaxations in our DFT code, 36 runs (108 atoms): 85 to 1,432 s each on 16 vCPUs (AMD EPYC).", "a batch of HSE06 single points in our DFT code, 12 runs (108 atoms): 38 to 2,089 s each on 16 vCPUs (AMD EPYC)."]}